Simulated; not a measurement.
{"formula": "ScPdAuAl", "space_group": "F-43m", "property": "orbital make-up of the electronic states", "method": {"name": "r²SCAN, with Löwdin's projections of the states", "program": "our DFT code", "known_error": "In our tests on 61 crystals, our DFT code and VASP agreed within 0.05 eV on a centre and 1 point on a share nine times in ten, but another choice of orbitals often changes a share by 10 to 60% of itself, and typically moves a centre by 0.1 eV, or by 0.3 for an early metal's d and 0.7 for a metal's p."}, "notes": ["Our DFT code projects the states on free atoms' orbitals, made orthogonal by Löwdin's method, and our own script averages over energy, so counts and shares are approximate.", "A shell's centre is the mean energy of the middle 80% of its filled states, over all its element's atoms, and its marks are the means around their 10% and 90% points. Its count includes its share of the bonds, so a formally empty shell has one too.", "Energies are from the Fermi level, and states are counted down to −12 eV, or −17 for Sc 3d and Al 3p. A shell may have gaps between its marks, so its centre is a mean and needn't be a level. Weight in a distant band can pull a mark far out, and the centre too.", "Densities of states are of both spins, and are converged to about 5%, except beside narrow peaks and in dips. Those at the Fermi level are averaged over about 0.1 eV, so beside a steep edge they take in its tail.", "The rest of the states lies in shells that aren't named, such as most elements' outer s, or in no orbital, as between the atoms. Most metals' empty p shells aren't projected on, so their neighbours' counts and shares take in part of that weight.", "The d shell of Sc is wide enough to take in part of the neighbours' states, so its weight in the filled states and at the Fermi level can be too high.", "These states are calculated without spin–orbit coupling, which would split Au 5d."], "values": {"filled_shells": {"Sc 3d": {"electrons_per_atom": 1.9, "centre_eV": -2.79, "lower_mark_eV": -6.3, "upper_mark_eV": -0.3}, "Pd 4d": {"electrons_per_atom": 9.4, "centre_eV": -3.43, "lower_mark_eV": -5.0, "upper_mark_eV": -2.1}, "Au 5d": {"electrons_per_atom": 9.5, "centre_eV": -5.59, "lower_mark_eV": -6.4, "upper_mark_eV": -3.8}, "Al 3p": {"electrons_per_atom": 2.5, "centre_eV": -3.39, "lower_mark_eV": -6.5, "upper_mark_eV": -0.5}}, "states_at_the_fermi_level_per_eV_per_atom": 0.46, "mean_states_per_eV_per_atom_in_ranges_from_the_fermi_level": {"−1.5 to 0 eV": 0.47, "−0.3 to 0 eV": 0.44, "0 to 0.3 eV": 0.48, "0 to 1.5 eV": 0.38}, "shares_at_the_fermi_level_percent": {"Sc 3d": 39, "Al 3p": 25, "Pd 4d": 14, "Au 5d": 6, "the rest": 16}, "states_at_the_fermi_level_per_eV_per_atom_of_its_element": {"Sc 3d": 0.72, "Pd 4d": 0.25, "Au 5d": 0.12, "Al 3p": 0.45}}, "structure": {"cell": {"a": 6.445}, "sites": [["Sc", "4a", 0, 0, 0], ["Pd", "4c", 0.25, 0.25, 0.25], ["Au", "4d", 0.75, 0.75, 0.75], ["Al", "4b", 0.5, 0.5, 0.5]], "relaxed_in": "r²SCAN", "starting_structure": "a calculated one from the Open Quantum Materials Database"}, "ground_state": {"method": "r²SCAN", "program": "our DFT code", "energy_above_hull_meV_per_atom": 60, "magnetic_order": "none"}, "notes_on_the_results": {"notes": ["Within 1.5 eV of the Fermi level the density of states, per eV and atom and averaged over about 0.1 eV, is highest (0.61) at the lower end of that range. Within 1.5 eV of the Fermi level it is lowest (0.26) at +1.00 eV."]}, "run_times": {"this_property": ["Our DFT code, r²SCAN single point with density of states (4 atoms, 10×10×10 k-mesh, 18×18×18 k-mesh for the density of states): 20 s on 4 vCPUs (AMD EPYC)."]}}